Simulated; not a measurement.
{"material": "amorphous Y₀.₇B₀.₃O₁.₀₉N₀.₂₇ on 4H-SiC", "family": "amorphous insulators on GaN and silicon carbide", "design": {"channel": "4H-SiC", "host": "Y", "guest": "B", "share": 0.3, "nitrogen": 0.2}, "what": "one cell of amorphous Y₀.₇B₀.₃O₁.₀₉N₀.₂₇", "formula": "Y33B14N13O51", "method": "Quenched from the melt with the learned potential PET-MAD, which also gave the vibrations, and relaxed with its cell in r²SCAN (our DFT code). The gap with vibrations is from one snapshot, so its difference from the gap at rest is noisy. A gap is at Γ. It passes over one filled level for every 20 anions, and up to as many empty ones that are spread over fewer than ten atoms. The optical permittivity is from r²SCAN in VASP.", "check_against_measurements": {"summary": "Barriers for holes were compared with 18 photoemission values from three groups, mostly of simple oxides on GaN. A change of insulator within one group's values was 0.63 eV off, against 1.03 eV for predicting no change, but among the metal oxides alone it was hardly better than predicting no change. Barriers for electrons failed the same check (1.6 eV off, no better than no change), and oxynitrides, the interface's own dipole and the other properties are unchecked.", "properties": {"barrier for holes": {"bar": "missed, with an error in a change of 0.63 eV, where 0.5 was allowed and predicting no change gives 1.03", "least_change_taken_as_resolved": "0.65 eV"}}, "failed": {"barrier for electrons": "an error in a change of 1.63 eV, against a bar of 0.50 and 1.60 for predicting no change"}}, "known_limit": "Against 12 measured cases on GaN and SiC, ten of this method's conduction edges were within about 0.8 eV, as often high as low. MgO's was about 3 eV too low, and that of an oxide of Al and Ti 1.5 eV too high. So a change in the barrier for electrons between insulators was no better than predicting none.", "caveats": ["By our own rule, a cell is partly crystallised if its cations' strongest Bragg peak is over half a perfect crystal's. Glassy ones have 0.15 to 0.4 of it, and some lie between.", "The hybrid's gaps of these glasses can miss those of real films by about 2 eV either way. Silica's is 9.9 eV against a measured 8.9 (Afanas'ev and Stesmans, 2000), and MgO's barriers on GaN are 2.3 eV for holes and 0.1 for electrons, against a measured 1.2 and 2.8 (Supardan and colleagues, 2019)."], "quench_ps": 14.1, "partly_crystallised": false, "density_g_cm3": 4.332, "optical_permittivity_zz": 3.692, "gap_ev": {"r2scan": 3.696, "hse06": 4.551, "dielectric_dependent_pbe0": 5.45, "dielectric_dependent_pbe0_with_vibrations": 5.309}, "cations": {"B": {"anions_around": 2.571, "median_bond_angstrom": 1.366}, "Y": {"anions_around": 6.333, "median_bond_angstrom": 2.326}}, "largest_force_left_ev_angstrom": 0.053, "structure_from_learned_potential": {"lattice_angstrom": [[11.624, 0.0, 0.0], [0.0, 11.624, 0.0], [0.0, 0.0, 11.624]], "sites_fractional": [["O", 0.5833, 0.5452, 0.2172], ["O", 0.2225, 0.2082, 0.3667], ["O", 0.098, 0.0755, 0.2653], ["O", 0.6831, 0.9374, 0.0184], ["Y", 0.9101, 0.1438, 0.2769], ["Y", 0.126, 0.8996, 0.3443], ["B", 0.4407, 0.616, 0.938], ["Y", 0.8775, 0.8849, 0.5215], ["O", 0.2342, 0.3837, 0.1305], ["Y", 0.7718, 0.129, 0.6612], ["N", 0.4268, 0.2929, 0.6448], ["Y", 0.1699, 0.395, 0.3105], ["Y", 0.5003, 0.711, 0.6527], ["O", 0.5534, 0.6209, 0.9607], ["O", 0.1933, 0.4987, 0.8189], ["Y", 0.6775, 0.4994, 0.8937], ["B", 0.1972, 0.138, 0.2726], ["O", 0.8637, 0.9516, 0.3402], ["O", 0.1291, 0.7171, 0.928], ["B", 0.0211, 0.1064, 0.0152], ["O", 0.7244, 0.3455, 0.0288], ["B", 0.942, 0.3746, 0.3159], ["O", 0.6109, 0.8487, 0.2617], ["Y", 0.5793, 0.4296, 0.596], ["O", 0.0382, 0.8247, 0.187], ["O", 0.7017, 0.979, 0.5423], ["Y", 0.9155, 0.3783, 0.0335], ["Y", 0.8083, 0.6506, 0.6559], ["O", 0.7028, 0.1164, 0.835], ["N", 0.6916, 0.4821, 0.4189], ["O", 0.6776, 0.2725, 0.5613], ["O", 0.8742, 0.9764, 0.7017], ["N", 0.862, 0.4865, 0.5695], ["Y", 0.6759, 0.3842, 0.2331], ["O", 0.791, 0.1643, 0.4351], ["O", 0.4094, 0.1453, 0.4998], ["N", 0.095, 0.338, 0.9201], ["O", 0.176, 0.4216, 0.4995], ["O", 0.5169, 0.8932, 0.5356], ["Y", 0.2435, 0.2285, 0.021], ["Y", 0.8205, 0.8791, 0.1582], ["Y", 0.0001, 0.3652, 0.565], ["O", 0.9925, 0.4805, 0.3381], ["Y", 0.2596, 0.2639, 0.5558], ["O", 0.2786, 0.138, 0.1884], ["O", 0.4118, 0.5351, 0.6175], ["O", 0.2783, 0.926, 0.4556], ["N", 0.868, 0.3417, 0.2279], ["Y", 0.4237, 0.859, 0.3618], ["N", 0.5237, 0.1357, 0.0235], ["Y", 0.5184, 0.9483, 0.1026], ["Y", 0.9358, 0.6791, 0.95], ["Y", 0.2192, 0.6904, 0.7589], ["O", 0.1459, 0.3303, 0.7137], ["O", 0.5705, 0.3789, 0.8013], ["O", 0.5316, 0.1068, 0.655], ["O", 0.3984, 0.6311, 0.8258], ["Y", 0.1751, 0.5233, 0.0177], ["B", 0.066, 0.7135, 0.5436], ["O", 0.815, 0.7007, 0.2212], ["Y", 0.0598, 0.1695, 0.7913], ["Y", 0.9877, 0.6518, 0.2573], ["B", 0.696, 0.2321, 0.4529], ["O", 0.363, 0.4083, 0.3584], ["N", 0.1793, 0.096, 0.6435], ["O", 0.1694, 0.6622, 0.569], ["Y", 0.6604, 0.6725, 0.338], ["O", 0.3772, 0.0348, 0.8153], ["N", 0.3525, 0.9031, 0.9934], ["O", 0.9306, 0.231, 0.6793], ["Y", 0.1567, 0.8738, 0.0438], ["B", 0.2539, 0.7046, 0.2406], ["O", 0.6313, 0.8599, 0.7001], ["O", 0.0065, 0.5536, 0.0895], ["B", 0.364, 0.9667, 0.9015], ["O", 0.3559, 0.2856, 0.8924], ["O", 0.0374, 0.7492, 0.4318], ["O", 0.4846, 0.0313, 0.2787], ["Y", 0.3833, 0.4317, 0.7824], ["B", 0.5074, 0.2287, 0.0877], ["Y", 0.7297, 0.1469, 0.0196], ["B", 0.7837, 0.4831, 0.486], ["B", 0.1398, 0.3892, 0.8194], ["B", 0.1116, 0.0427, 0.5706], ["O", 0.3609, 0.5734, 0.0169], ["O", 0.9971, 0.2882, 0.386], ["N", 0.4935, 0.3149, 0.1604], ["Y", 0.6654, 0.0209, 0.3515], ["B", 0.4663, 0.1869, 0.5978], ["O", 0.9079, 0.8598, 0.9894], ["N", 0.279, 0.816, 0.2262], ["Y", 0.4123, 0.4916, 0.1873], ["N", 0.9289, 0.1644, 0.0492], ["N", 0.1179, 0.0638, 0.9683], ["O", 0.7559, 0.74, 0.5007], ["O", 0.8042, 0.7213, 0.8267], ["B", 0.6185, 0.9134, 0.596], ["Y", 0.7727, 0.9019, 0.8485], ["O", 0.6146, 0.2368, 0.3656], ["O", 0.8622, 0.5066, 0.9045], ["O", 0.7466, 0.0788, 0.1953], ["Y", 0.3583, 0.9779, 0.6201], ["O", 0.6379, 0.5793, 0.6959], ["O", 0.0428, 0.9947, 0.5008], ["Y", 0.5135, 0.1911, 0.8264], ["Y", 0.422, 0.2078, 0.3148], ["Y", 0.3115, 0.5684, 0.4661], ["O", 0.9893, 0.7393, 0.6296], ["O", 0.339, 0.8084, 0.6897], ["O", 0.4632, 0.685, 0.4338], ["N", 0.2278, 0.5939, 0.2608]]}, "structure_after_r2scan": {"lattice_angstrom": [[11.477, -0.104, 0.06], [-0.104, 11.817, 0.255], [0.06, 0.255, 11.546]], "sites_fractional": [["O", 0.5861, 0.5526, 0.2051], ["O", 0.2228, 0.2123, 0.3672], ["O", 0.0966, 0.0781, 0.2727], ["O", 0.6782, 0.9396, 0.0246], ["Y", 0.9095, 0.1478, 0.2776], ["Y", 0.1372, 0.8991, 0.337], ["B", 0.4057, 0.6005, 0.9348], ["Y", 0.8826, 0.8688, 0.5126], ["O", 0.2347, 0.3936, 0.1219], ["Y", 0.7714, 0.1342, 0.6576], ["N", 0.4315, 0.2928, 0.6426], ["Y", 0.1735, 0.3978, 0.307], ["Y", 0.5032, 0.7067, 0.6495], ["O", 0.4843, 0.5137, 0.9525], ["O", 0.1979, 0.4977, 0.8043], ["Y", 0.6667, 0.4742, 0.9012], ["B", 0.1955, 0.144, 0.2754], ["O", 0.8615, 0.9451, 0.3424], ["O", 0.1092, 0.7174, 0.9158], ["B", 0.0147, 0.1156, 0.0165], ["O", 0.7263, 0.3401, 0.0293], ["B", 0.9416, 0.3743, 0.3206], ["O", 0.6162, 0.8515, 0.2666], ["Y", 0.5942, 0.4284, 0.6034], ["O", 0.0497, 0.8208, 0.1852], ["O", 0.7244, 0.97, 0.56], ["Y", 0.9158, 0.3823, 0.0339], ["Y", 0.813, 0.6434, 0.6766], ["O", 0.705, 0.1137, 0.838], ["N", 0.6989, 0.4881, 0.4131], ["O", 0.6885, 0.2792, 0.553], ["O", 0.9041, 0.0118, 0.7371], ["N", 0.8557, 0.4887, 0.5787], ["Y", 0.6752, 0.3903, 0.2349], ["O", 0.7854, 0.1559, 0.4353], ["O", 0.4106, 0.1494, 0.5012], ["N", 0.0888, 0.3566, 0.9257], ["O", 0.1863, 0.4171, 0.4971], ["O", 0.5332, 0.9016, 0.5316], ["Y", 0.2304, 0.2379, 0.0157], ["Y", 0.8108, 0.883, 0.165], ["Y", 0.0022, 0.3759, 0.5629], ["O", 0.9912, 0.4786, 0.3477], ["Y", 0.2586, 0.2588, 0.5621], ["O", 0.2753, 0.1486, 0.1866], ["O", 0.4258, 0.5301, 0.6159], ["O", 0.284, 0.9316, 0.4536], ["N", 0.868, 0.346, 0.2306], ["Y", 0.4302, 0.8552, 0.3684], ["N", 0.5252, 0.1401, 0.0259], ["Y", 0.5065, 0.9578, 0.108], ["Y", 0.919, 0.6859, 0.9658], ["Y", 0.206, 0.6903, 0.7447], ["O", 0.1442, 0.322, 0.7186], ["O", 0.5905, 0.3583, 0.7904], ["O", 0.5465, 0.1141, 0.6478], ["O", 0.387, 0.6371, 0.8228], ["Y", 0.1641, 0.5311, 0.0067], ["B", 0.073, 0.7067, 0.5367], ["O", 0.8182, 0.7019, 0.2153], ["Y", 0.0413, 0.1376, 0.7724], ["Y", 0.9933, 0.6491, 0.2595], ["B", 0.6978, 0.2326, 0.4488], ["O", 0.3696, 0.4123, 0.3441], ["N", 0.1822, 0.0835, 0.6397], ["O", 0.1765, 0.6533, 0.5529], ["Y", 0.6586, 0.6692, 0.3368], ["O", 0.3806, 0.031, 0.8068], ["N", 0.3361, 0.9174, 0.9995], ["O", 0.9275, 0.2381, 0.6659], ["Y", 0.132, 0.8783, 0.0235], ["B", 0.2602, 0.7014, 0.2468], ["O", 0.6234, 0.861, 0.7131], ["O", 0.0013, 0.5537, 0.0934], ["B", 0.3563, 0.9726, 0.901], ["O", 0.3569, 0.2803, 0.8898], ["O", 0.0356, 0.7481, 0.4282], ["O", 0.4843, 0.0322, 0.2836], ["Y", 0.39, 0.4308, 0.7833], ["B", 0.5083, 0.2335, 0.084], ["Y", 0.73, 0.1465, 0.0236], ["B", 0.7876, 0.4923, 0.486], ["B", 0.1376, 0.3885, 0.8163], ["B", 0.119, 0.0279, 0.5656], ["O", 0.3354, 0.6213, 0.0266], ["O", 0.996, 0.2875, 0.3897], ["N", 0.4968, 0.3183, 0.154], ["Y", 0.663, 0.0168, 0.363], ["B", 0.4731, 0.1918, 0.5948], ["O", 0.9121, 0.8708, 0.9972], ["N", 0.2941, 0.8101, 0.2399], ["Y", 0.413, 0.493, 0.1637], ["N", 0.9294, 0.1717, 0.0649], ["N", 0.1063, 0.0729, 0.9613], ["O", 0.7553, 0.7315, 0.5143], ["O", 0.816, 0.7459, 0.8245], ["B", 0.6279, 0.9116, 0.6059], ["Y", 0.7765, 0.9171, 0.8561], ["O", 0.6155, 0.2419, 0.3628], ["O", 0.8501, 0.5207, 0.9037], ["O", 0.7431, 0.076, 0.2016], ["Y", 0.3669, 0.9775, 0.6162], ["O", 0.6373, 0.5782, 0.7171], ["O", 0.0482, 0.9778, 0.4999], ["Y", 0.5138, 0.1845, 0.8239], ["Y", 0.4226, 0.2092, 0.3122], ["Y", 0.3244, 0.5583, 0.4595], ["O", 0.005, 0.7297, 0.6321], ["O", 0.3386, 0.8035, 0.6747], ["O", 0.4775, 0.6856, 0.4417], ["N", 0.2227, 0.5938, 0.2648]]}, "run_times": ["r²SCAN and HSE06 on the channel's crystal in our DFT code (8 atoms): 8 s on 16 vCPUs (Intel Xeon).", "melt, quench and vibrations of the glass with PET-MAD, 6 runs (111 atoms): 1,964 to 2,758 s each on 4 vCPUs (AMD EPYC).", "r²SCAN relaxation of the glass in our DFT code, 6 runs (111 atoms): 169 to 713 s each on 16 vCPUs (Intel Xeon).", "levels of the glass in our DFT code, once with HSE06 and twice with dielectric-dependent PBE0, 6 runs (111 atoms): 288 to 372 s each on 16 vCPUs (Intel Xeon).", "melt and quench of the insulator on the channel with PET-MAD, 10 runs (283 atoms): 841 to 4,399 s each on 16 vCPUs (AMD EPYC, Intel Xeon).", "r²SCAN relaxation of the stack in our DFT code, 10 runs (379 atoms): 277 to 618 s each on 16 vCPUs (Intel Xeon)."]}